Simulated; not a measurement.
{"material": "amorphous SiO₂/largely crystalline HfO₂ with an oxide layer of 75% Nd and 25% Mo", "family": "dipole layers between amorphous silica and largely crystalline hafnia", "design": {"dopant": "Nd", "codopant": "Mo", "share": 25}, "added_cations_1e14_per_cm2": {"Mo": 1.81, "Nd": 5.44}, "method": "Learned potentials made this structure. NEP89 quenched the two films, and PET-MAD relaxed them, and then, with every mass set to 25 u, melted the middle of the stack at 5000 K, held it at 3200 K for 4.5 ps, cooled it to 1400 K in 9 ps and then to 100 K, and relaxed it. r²SCAN in our DFT code at 500 eV (PAW, Γ point, dipole correction) then relaxed it for up to 12 steps, towards 0.12 eV/Å. Atoms tagged 0 stayed where the potentials put them, and those tagged 2 moved as one body. The undoped stacks' and crystalline oxides' values were calculated beforehand in our DFT code, with the same PAW files. A threshold shift is the vacuum step of a blank, which is the same stack with a layer of HfO₂, less this stack's. The learned potential is poor for open 4f shells, so it melted La in place of Nd, and only the DFT relaxation tells the two apart. There Nd is trivalent, with its 4f electrons held in the core, so their levels are left out of the gap.", "check_against_measurements": "This method missed its check: for six elements, differences between mean shifts were 0.32 V off, where 0.25 was allowed and predicting no change gives 0.44. That supports a large change's direction, and not its size. The other quantities are unchecked. No measured shift was compared for Mo. No measured shift was compared for Nd.", "limits": "There is no silicon channel, gate metal or fixed charge, and the layer was put at the interface by hand. The potentials have no explicit long-range electrostatics. PET-MAD's energies favour large dipoles more than r²SCAN's do, so it probably exaggerates differences between layers. The slab's free faces can set its gap. The melt's height is fixed by an assumed volume for each oxide, which the added thickness mostly repeats.", "note": "This is one small glass. Its step scatters from glass to glass by 0.6 to 1.2 V, depending on the layer, so only the mean of many is a prediction. A state's shares are as our DFT code divides it among the atoms, and another division would give other shares.", "caution": "Some of these results are doubtful; see the notes after them.", "zero_of_the_shifts": "The blank only adds HfO₂ to HfO₂, which should shift nothing, yet its vacuum step lies 0.26 ± 0.05 V from that of the stack with no layer, for an unknown cause. So the zero of these shifts is unsure by about that much, and those from the blank were mostly more negative than the measured ones.", "threshold_shift_of_all_cells_V": {"mean": -0.444, "standard_error": 0.076, "cells": 126, "mean_from_the_stack_with_no_layer": -0.181}, "r2SCAN": {"vacuum_step_hafnia_less_silica_eV": -1.217, "slab_gap_eV": 2.291, "highest_filled_state_shares": {"Si": 0.0, "O": 0.96, "Hf": 0.04, "Nd": 0.0, "Mo": 0.0}, "lowest_empty_state_shares": {"Si": 0.01, "O": 0.38, "Hf": 0.01, "Nd": 0.02, "Mo": 0.58}, "threshold_shift_V": -0.323, "largest_force_left_eV_per_angstrom": 0.062, "dopants": {"Mo": {"effective_coordination_number": 3.96, "oxygen_bond_angstrom": 1.792, "share_of_its_oxygens_on_Si": 0.12, "share_of_its_oxygens_on_Hf": 0.62}, "Nd": {"effective_coordination_number": 5.53, "oxygen_bond_angstrom": 2.384, "share_of_its_oxygens_on_Si": 0.47, "share_of_its_oxygens_on_Hf": 0.5}}, "Si_O_Si_bridges": 42, "oxygens_on_one_Si": 12, "O_O_bonds": 0}, "structure_from_the_learned_potentials": {"cell_angstrom": [10.5, 10.5, 30.0], "elements": "Si O Si O O O O Si Si Si O Si Si O O O O O Si O O O Si Si O O Si O O Si Si O Si O O O O O Si O O Si O O O O O Si Si O O O O Si Si O O O O O O Si Si O O O O Si O Si O O O Hf Hf O Hf Hf O Hf Hf O O O O O O O O O Hf Hf Hf O O O O O O O Hf Hf Hf Hf O O O O Hf O O O Hf O O Hf O O O O O Hf O O O O O Hf O O O O Hf O Hf Hf Hf Hf O O O O O Hf Nd O Nd O O O O Nd O O O O Mo Nd O Nd O Mo O Nd O O O", "tags": "11111001000011011001110101010110000100111000010100101100000111001011101122211121121121111122211112121112121211111212221211212212111211111211122111111111111111111111111", "positions_angstrom": [[7.642, 5.23, 9.458], [7.978, 5.755, 11.01], [2.326, 7.474, 11.583], [3.248, 1.411, 12.044], [7.329, 0.61, 9.842], [4.228, 0.771, 6.005], [3.615, 0.023, 8.359], [10.49, 5.006, 9.403], [8.544, 1.323, 6.12], [1.654, 8.799, 6.625], [7.317, 7.693, 6.102], [6.32, 3.353, 6.157], [5.512, 3.75, 13.77], [6.595, 4.066, 9.733], [10.498, 6.438, 8.546], [6.009, 3.232, 15.323], [9.007, 4.458, 8.996], [3.289, 8.769, 6.456], [4.272, 9.977, 6.974], [6.985, 8.68, 10.803], [1.781, 1.014, 9.958], [4.036, 4.304, 14.24], [1.027, 1.058, 5.836], [5.451, 3.132, 9.129], [3.034, 5.487, 8.022], [5.107, 1.868, 10.07], [7.544, 6.204, 6.744], [2.552, 6.063, 10.709], [8.376, 9.32, 7.985], [4.793, 1.536, 11.614], [8.497, 9.346, 13.254], [3.107, 3.1, 7.131], [0.102, 6.146, 6.966], [7.594, 2.522, 5.572], [7.888, 10.376, 5.705], [9.108, 10.25, 14.465], [9.104, 5.886, 6.437], [1.35, 9.315, 8.166], [1.717, 1.414, 11.529], [9.776, 10.23, 9.93], [10.478, 5.141, 11.013], [2.081, 4.222, 7.666], [1.308, 1.248, 7.442], [0.946, 4.78, 6.659], [2.177, 1.953, 5.058], [3.704, 8.098, 12.012], [8.712, 1.345, 7.765], [6.901, 10.214, 11.126], [7.343, 9.203, 6.705], [6.665, 4.953, 6.164], [5.473, 2.607, 12.651], [1.139, 9.95, 5.578], [5.466, 0.091, 11.785], [3.697, 5.588, 9.525], [8.544, 0.18, 8.889], [5.803, 9.532, 7.097], [6.145, 2.661, 7.635], [0.892, 7.412, 6.316], [7.179, 6.339, 8.323], [6.407, 5.054, 13.464], [1.169, 3.95, 9.008], [0.054, 9.514, 11.177], [2.012, 0.276, 8.553], [4.918, 3.121, 5.32], [1.068, 2.734, 12.183], [10.025, 1.533, 5.476], [0.691, 0.248, 12.105], [9.083, 4.744, 11.814], [4.107, 3.99, 9.555], [3.613, 2.255, 5.831], [4.951, 6.494, 9.822], [7.925, 0.13, 12.36], [2.011, 9.565, 23.093], [9.017, 7.894, 24.224], [0.278, 5.457, 22.615], [0.729, 4.396, 18.194], [9.032, 2.544, 21.973], [7.267, 0.214, 19.888], [9.027, 4.468, 23.121], [0.357, 6.409, 17.702], [5.456, 7.874, 20.537], [7.268, 6.649, 24.351], [5.522, 1.645, 20.045], [7.246, 0.978, 21.818], [5.515, 1.501, 23.798], [8.998, 6.782, 18.587], [7.178, 6.078, 20.53], [1.98, 1.759, 20.046], [5.764, 4.051, 17.964], [9.942, 7.83, 14.75], [3.758, 0.166, 23.631], [7.259, 0.165, 23.642], [5.515, 7.902, 24.217], [3.755, 6.2, 20.677], [3.753, 1.021, 21.811], [0.562, 8.4, 16.966], [0.391, 0.79, 17.636], [3.77, 9.088, 24.934], [7.318, 8.758, 20.834], [9.018, 1.498, 23.814], [10.167, 3.444, 16.791], [2.075, 10.162, 17.254], [3.878, 0.356, 19.788], [3.778, 5.46, 22.614], [3.239, 4.523, 17.013], [2.017, 1.502, 23.796], [3.873, 8.872, 17.138], [2.006, 6.995, 22.417], [7.292, 5.47, 18.584], [0.29, 8.95, 20.802], [9.054, 1.556, 20.093], [1.613, 7.098, 13.12], [1.999, 2.518, 22.016], [5.528, 4.474, 23.111], [7.438, 8.198, 13.63], [0.257, 0.164, 23.641], [5.508, 6.994, 22.411], [3.767, 6.647, 24.354], [5.551, 7.013, 18.618], [0.263, 9.084, 24.942], [3.76, 3.565, 21.458], [0.258, 0.398, 19.864], [7.257, 9.086, 24.942], [3.457, 0.899, 17.852], [2.027, 4.472, 23.112], [0.268, 6.643, 24.36], [7.282, 3.526, 21.555], [7.283, 5.458, 22.613], [0.278, 3.557, 21.558], [4.624, 6.865, 15.639], [0.244, 6.346, 20.701], [5.516, 9.566, 23.082], [4.873, 4.861, 16.186], [9.027, 9.636, 19.161], [7.034, 2.602, 17.12], [9.145, 7.805, 20.471], [5.532, 2.524, 21.958], [2.014, 7.897, 24.222], [1.954, 9.439, 15.124], [9.752, 5.305, 16.267], [0.312, 1.021, 21.841], [9.02, 6.99, 22.416], [9.011, 9.561, 23.096], [2.012, 7.757, 20.477], [1.622, 4.505, 13.623], [7.252, 0.841, 17.882], [8.989, 10.0, 16.799], [3.72, 8.877, 20.823], [1.254, 8.467, 10.843], [9.614, 8.722, 12.225], [5.538, 9.66, 19.337], [8.099, 6.219, 14.753], [8.63, 3.214, 11.82], [6.739, 6.019, 16.675], [0.62, 3.091, 15.074], [8.641, 2.262, 15.939], [1.175, 7.858, 14.848], [5.773, 7.154, 11.842], [9.553, 5.062, 13.344], [2.871, 4.368, 19.171], [2.001, 9.659, 19.168], [5.293, 7.886, 16.973], [6.658, 8.828, 16.462], [9.481, 1.969, 13.486], [1.643, 6.392, 15.723], [8.347, 3.794, 18.077], [2.029, 6.743, 18.739]]}, "structure_after_r2SCAN": {"cell_angstrom": [10.5, 10.5, 30.0], "elements": "Si O Si O O O O Si Si Si O Si Si O O O O O Si O O O Si Si O O Si O O Si Si O Si O O O O O Si O O Si O O O O O Si Si O O O O Si Si O O O O O O Si Si O O O O Si O Si O O O Hf Hf O Hf Hf O Hf Hf O O O O O O O O O Hf Hf Hf O O O O O O O Hf Hf Hf Hf O O O O Hf O O O Hf O O Hf O O O O O Hf O O O O O Hf O O O O Hf O Hf Hf Hf Hf O O O O O Hf Nd O Nd O O O O Nd O O O O Mo Nd O Nd O Mo O Nd O O O", "tags": "11111001000011011001110101010110000100111000010100101100000111001011101122211121121121111122211112121112121211111212221211212212111211111211122111111111111111111111111", "positions_angstrom": [[7.616, 5.209, 9.441], [7.939, 5.745, 10.984], [2.314, 7.439, 11.552], [3.213, 1.34, 12.018], [7.33, 0.644, 9.823], [4.228, 0.771, 6.005], [3.615, 0.023, 8.359], [10.474, 4.994, 9.392], [8.544, 1.323, 6.12], [1.654, 8.799, 6.625], [7.317, 7.693, 6.102], [6.32, 3.353, 6.157], [5.342, 3.82, 13.557], [6.588, 4.029, 9.719], [10.498, 6.438, 8.546], [5.84, 3.256, 15.073], [8.991, 4.449, 8.983], [3.289, 8.769, 6.456], [4.272, 9.977, 6.974], [6.935, 8.704, 10.698], [1.751, 1.016, 9.941], [3.836, 4.308, 14.012], [1.027, 1.058, 5.836], [5.432, 3.111, 9.112], [3.034, 5.487, 8.022], [5.03, 1.802, 9.962], [7.544, 6.204, 6.744], [2.536, 6.035, 10.678], [8.376, 9.32, 7.985], [4.733, 1.516, 11.518], [8.49, 9.256, 13.144], [3.107, 3.1, 7.131], [0.102, 6.146, 6.966], [7.594, 2.522, 5.572], [7.888, 10.376, 5.705], [9.136, 10.136, 14.348], [9.104, 5.886, 6.437], [1.35, 9.315, 8.166], [1.685, 1.374, 11.512], [9.792, 10.243, 9.894], [10.449, 5.096, 11.008], [2.081, 4.222, 7.666], [1.308, 1.248, 7.442], [0.946, 4.78, 6.659], [2.177, 1.953, 5.058], [3.686, 8.05, 12.014], [8.712, 1.345, 7.765], [6.88, 10.223, 11.077], [7.343, 9.203, 6.705], [6.665, 4.953, 6.164], [5.385, 2.695, 12.432], [1.139, 9.95, 5.578], [5.47, 0.119, 11.772], [3.692, 5.57, 9.519], [8.544, 0.18, 8.889], [5.803, 9.532, 7.097], [6.145, 2.661, 7.635], [0.892, 7.412, 6.316], [7.179, 6.339, 8.323], [6.207, 5.158, 13.284], [1.163, 3.948, 9.002], [0.057, 9.473, 11.109], [2.012, 0.276, 8.553], [4.918, 3.121, 5.32], [1.011, 2.685, 12.137], [10.025, 1.533, 5.476], [0.662, 0.199, 12.079], [9.026, 4.727, 11.792], [4.098, 3.975, 9.568], [3.613, 2.255, 5.831], [4.952, 6.464, 9.799], [7.936, 0.082, 12.296], [1.686, 9.369, 22.831], [8.692, 7.698, 23.962], [-0.047, 5.261, 22.353], [0.465, 4.268, 17.971], [8.707, 2.356, 21.721], [6.952, 0.05, 19.629], [8.702, 4.272, 22.859], [0.064, 6.281, 17.491], [5.154, 7.705, 20.292], [6.943, 6.453, 24.089], [5.208, 1.466, 19.801], [6.929, 0.8, 21.562], [5.191, 1.306, 23.536], [8.711, 6.643, 18.368], [6.876, 5.915, 20.287], [1.66, 1.599, 19.799], [5.558, 3.918, 17.716], [9.742, 7.675, 14.499], [3.434, -0.03, 23.368], [6.935, -0.03, 23.38], [5.19, 7.706, 23.955], [3.434, 6.019, 20.426], [3.427, 0.851, 21.56], [0.266, 8.26, 16.733], [0.096, 0.642, 17.423], [3.445, 8.892, 24.672], [7.002, 8.597, 20.596], [8.693, 1.302, 23.552], [9.905, 3.34, 16.575], [1.798, 10.029, 17.016], [3.565, 0.197, 19.538], [3.453, 5.264, 22.352], [3.04, 4.403, 16.846], [1.692, 1.306, 23.534], [3.65, 8.803, 16.92], [1.682, 6.799, 22.155], [7.034, 5.314, 18.346], [-0.022, 8.784, 20.548], [8.739, 1.395, 19.836], [1.532, 7.009, 13.016], [1.673, 2.331, 21.762], [5.203, 4.278, 22.849], [7.361, 8.16, 13.489], [-0.068, -0.032, 23.379], [5.184, 6.798, 22.149], [3.443, 6.451, 24.092], [5.246, 6.843, 18.382], [-0.062, 8.888, 24.68], [3.429, 3.392, 21.173], [-0.056, 0.233, 19.608], [6.932, 8.891, 24.68], [3.147, 0.776, 17.628], [1.702, 4.276, 22.85], [-0.057, 6.447, 24.098], [6.956, 3.344, 21.293], [6.958, 5.262, 22.351], [-0.048, 3.375, 21.297], [4.404, 6.811, 15.452], [-0.065, 6.169, 20.44], [5.192, 9.371, 22.82], [4.635, 4.808, 15.998], [8.708, 9.476, 18.918], [6.8, 2.49, 16.843], [8.826, 7.643, 20.23], [5.206, 2.341, 21.707], [1.689, 7.701, 23.96], [1.726, 9.336, 14.952], [9.446, 5.2, 16.085], [-0.013, 0.842, 21.586], [8.696, 6.795, 22.154], [8.686, 9.365, 22.834], [1.708, 7.614, 20.244], [1.436, 4.518, 13.478], [6.963, 0.733, 17.635], [8.696, 9.978, 16.607], [3.425, 8.712, 20.589], [1.289, 8.464, 10.788], [9.589, 8.646, 12.092], [5.236, 9.481, 19.065], [7.887, 6.179, 14.604], [8.576, 3.201, 11.845], [6.515, 5.94, 16.47], [0.418, 3.047, 14.895], [8.433, 2.086, 15.69], [0.955, 7.735, 14.725], [5.748, 7.192, 11.76], [9.462, 5.137, 13.293], [2.532, 4.288, 18.974], [1.71, 9.492, 18.93], [5.08, 7.822, 16.787], [6.494, 8.724, 16.292], [9.489, 1.825, 13.372], [1.39, 6.235, 15.576], [8.106, 3.641, 17.828], [1.743, 6.605, 18.514]]}, "notes_on_the_results": {"known_limit": "Where our DFT code holds a lanthanide's 4f shell in the core, it uses pslibrary's PAW files with an added f projector. That projector was set by agreement with VASP, so a repeat in VASP isn't wholly independent. "}, "run_times": ["melt and quench of 2 cells with the learned potential PET-MAD, 64 runs (167 atoms): 3,159 to 6,174 s each on 4 vCPUs (AMD EPYC).", "r²SCAN relaxation in our DFT code, 128 runs (167 atoms): 173 to 892 s each on 16 vCPUs (AMD EPYC, Intel Xeon).", "HSE06 single point in our DFT code, 4 runs (167 atoms): 528 to 905 s each on 16 vCPUs (AMD EPYC)."]}